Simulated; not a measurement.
{"formula": "Y4SbPS2", "space_group": "P2/m", "property": "orbital make-up of the electronic states", "method": {"name": "r²SCAN, with Löwdin's projections of the states", "program": "our DFT code", "known_error": "In our tests on 61 crystals, our DFT code and VASP agreed within 0.05 eV on a centre and 1 point on a share nine times in ten, but another choice of orbitals often changes a share by 10 to 60% of itself, and typically moves a centre by 0.1 eV, or by 0.3 for an early metal's d and 0.7 for a metal's p."}, "notes": ["Our DFT code projects the states on free atoms' orbitals, made orthogonal by Löwdin's method, and our own script averages over energy, so counts and shares are approximate.", "A shell's centre is the mean energy of the middle 80% of its filled states, over all its element's atoms, and its marks are the means around their 10% and 90% points. Its count includes its share of the bonds, so a formally empty shell has one too.", "Energies are from the Fermi level, and states are counted down to −17 eV. A shell may have gaps between its marks, so its centre is a mean and needn't be a level. Weight in a distant band can pull a mark far out, and the centre too.", "Densities of states are of both spins, and are converged to about 5%, except beside narrow peaks and in dips. Those at the Fermi level are averaged over about 0.1 eV, so beside a steep edge they take in its tail.", "The rest of the states lies in shells that aren't named, such as most elements' outer s, or in no orbital, as between the atoms. Most metals' empty p shells aren't projected on, so their neighbours' counts and shares take in part of that weight.", "The d shell of Y is wide enough to take in part of the neighbours' states, so its weight in the filled states and at the Fermi level can be too high.", "These states are calculated without spin–orbit coupling, which would split Sb 5p."], "values": {"filled_shells": {"Y 4d": {"electrons_per_atom": 2.1, "centre_eV": null, "lower_mark_eV": null, "upper_mark_eV": -0.4}, "Sb 5s": {"electrons_per_atom": 1.4, "centre_eV": -9.9, "lower_mark_eV": -10.2, "upper_mark_eV": -9.0}, "Sb 5p": {"electrons_per_atom": 3.8, "centre_eV": -2.87, "lower_mark_eV": -4.5, "upper_mark_eV": -1.9}, "P 3p": {"electrons_per_atom": 4.0, "centre_eV": -3.3, "lower_mark_eV": -4.3, "upper_mark_eV": -2.4}, "S 3p": {"electrons_per_atom": 4.7, "centre_eV": -5.16, "lower_mark_eV": -6.0, "upper_mark_eV": -3.7}}, "states_at_the_fermi_level_per_eV_per_atom": 0.35, "mean_states_per_eV_per_atom_in_ranges_from_the_fermi_level": {"−1.5 to 0 eV": 0.17, "−0.3 to 0 eV": 0.34, "0 to 0.3 eV": 0.31, "0 to 1.5 eV": 0.47}, "shares_at_the_fermi_level_percent": {"Y 4d": 81, "S 3p": 5, "Sb 5p": 5, "P 3p": 3, "the rest": 7}, "states_at_the_fermi_level_per_eV_per_atom_of_its_element": {"Y 4d": 0.56, "Sb 5s": 0.002, "Sb 5p": 0.13, "P 3p": 0.078, "S 3p": 0.063}}, "structure": {"cell": {"a": 6.996, "b": 4.059, "c": 7.101, "beta": 109.48}, "sites": [["Y", "2m", 0.2496, 0, 0.7351], ["Y", "2n", 0.2618, 0.5, 0.2705], ["Sb", "1a", 0, 0, 0], ["P", "1f", 0, 0.5, 0.5], ["S", "1e", 0.5, 0.5, 0], ["S", "1g", 0.5, 0, 0.5]], "relaxed_in": "r²SCAN", "starting_structure": "a calculated one from the Alexandria database"}, "ground_state": {"method": "r²SCAN", "program": "our DFT code", "energy_above_hull_meV_per_atom": 65, "magnetic_order": "none"}, "notes_on_the_results": {"notes": ["Part of Y 4d lies far down, among the s bands, which pull its lower mark down to −9.7 eV, and can pull its centre too, which comes out at −3.68 eV, so neither is given as a value.", "Within 1.5 eV of the Fermi level the density of states, per eV and atom and averaged over about 0.1 eV, is highest (0.75) at the upper end of that range. Within 1.5 eV of the Fermi level it is lowest (0.045) at −1.30 eV."]}, "run_times": {"this_property": ["Our DFT code, r²SCAN single point with density of states (8 atoms, 324 k-points, 1,600-point k-mesh for the density of states): 49 s on 16 vCPUs (Intel Xeon)."]}}